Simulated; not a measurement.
{"material": "amorphous Al₆₄Zn₂₉Ca₇ oxide", "family": "silicate glasses and oxynitrides", "design": {"base": "Al", "second": "Ca", "second_percent": 7, "third": "Zn", "third_percent": 29, "fourth": null, "fourth_percent": 0, "nitrogen": 0}, "nominal_atomic_percent": {"Al": 27.59, "Ca": 3.02, "O": 56.9, "Zn": 12.5}, "method": "One cell of this glass, which learned potentials quenched from the melt and DFT then relaxed. One cell's values scatter about the glass's. Springs kept the hot anions from pairing. So fast a quench leaves more disorder than a real glass has, and the composition may really crystallise or unmix. VASP then calculated the cells in r²SCAN+rVV10 at one k-point, without spin. A cell counts as relaxed if no force is over 0.15 eV/Å. A learned potential proposes how the ions follow a strain or a field, and directions in which it slides are pinned. That can leave one cell's modulus a fifth too high. The moduli are Voigt's averages, an upper bound. Neighbours are counted within 1.32 times the cation's usual distance to its three nearest anions, and their means are over the cations. The mean bond length averages each kind of bond's median. The formation energy is from the elements' crystals and molecules, whose runs had their own cutoff and k-meshes, with no correction. The electrons' responses are plain r²SCAN's. The spectrum is of independent electrons on a finer mesh, with the empty bands raised by HSE06's shift. Tauc's line is fitted where α is 30,000 to 200,000 per cm, and no gap is given where it ends well below the cells' lowest transitions. The index is at 633 nm, from ε∞ in a finite field, with that spectrum's dispersion.", "check_against_measurements": {"summary": "Against measurements on dense films and bulk glasses of oxides and oxynitrides, this method's mean error, and its root-mean-square error in a change, were: density 1% low and 5% (45 cases); Young's modulus 18% low and 21% (29 cases); index 1% high and 3% (34 cases); dielectric constant κ 3% low and 37% (76 cases); Tauc gap 13% low and 23% (31 cases, and 1 with no value). Over amorphous materials of all sorts, they were 1% high and 2% for 50 bond lengths, and 1% high and 13% for 53 coordination numbers. No formation energy or thermal conductivity was compared.", "properties": {"density": {"bar": "met", "least_change_taken_as_resolved": "12%"}, "Young's modulus": {"bar": "missed, with an error in a change of 21% (23% among films), against a bar of 11% and 64% for predicting no change", "least_change_taken_as_resolved": "26%"}, "refractive index": {"bar": "missed, with an error in a change of 4.1% among films, against a bar of 3.5% and 19% for predicting no change", "least_change_taken_as_resolved": "7%"}, "dielectric constant κ": {"bar": "missed, with an error in a change of 37% (45% among films), against a bar of 15% and 90% for predicting no change", "least_change_taken_as_resolved": "45%"}, "Tauc gap": {"bar": "missed, with an error in a change of 23%, against a bar of 9% and 39% for predicting no change", "least_change_taken_as_resolved": "26%"}, "mean bond length": {"bar": "missed, with an error in a change of 2.7% among films, against a bar of 2% and 22% for predicting no change", "least_change_taken_as_resolved": "4%"}, "mean coordination number": {"bar": "missed, with an error in a change of 13% (15% among films), against a bar of 10% and 69% for predicting no change", "least_change_taken_as_resolved": "17%"}}}, "atoms_in_the_cell": {"Al": 28, "Ca": 3, "O": 58, "Zn": 13}, "density_g_per_cm3": 3.792, "youngs_modulus_gpa": 132.186, "mean_coordination": 4.591, "mean_bond_length_angstrom": 1.921, "formation_energy_ev_per_atom": -2.803, "static_dielectric_constant": 9.819, "refractive_index": 1.754, "bulk_modulus_gpa": 114.584, "shear_modulus_gpa": 50.54, "electronic_dielectric_constant": 3.014, "hse06_gap_between_levels_at_gamma_ev": 4.352, "failures": [], "structure_from_the_learned_potential": {"cubic_cell_side_angstrom": 10.527, "positions_angstrom": {"Al": [[2.11, 8.459, 5.243], [0.115, 2.71, 4.477], [1.648, 4.38, 9.133], [8.983, 3.456, 2.263], [6.971, 2.765, 3.822], [8.976, 7.845, 8.786], [0.518, 9.633, 7.532], [7.25, 3.216, 7.206], [8.527, 7.977, 3.917], [4.819, 8.058, 10.524], [3.92, 4.386, 3.66], [1.444, 4.578, 1.463], [0.627, 5.892, 4.248], [5.451, 10.367, 4.299], [10.471, 9.962, 0.527], [9.978, 3.72, 6.94], [7.904, 8.524, 0.938], [4.928, 7.134, 2.817], [3.492, 9.263, 7.994], [4.785, 2.703, 5.482], [8.375, 0.591, 2.859], [7.577, 5.649, 2.049], [6.49, 5.879, 8.635], [6.684, 8.116, 6.49], [3.401, 6.331, 9.382], [5.66, 9.943, 1.846], [5.522, 0.646, 6.883], [9.153, 1.239, 8.964]], "Ca": [[3.92, 6.074, 6.192], [8.596, 0.478, 5.858], [2.259, 1.658, 6.419]], "O": [[1.291, 1.455, 4.033], [7.098, 1.418, 7.21], [4.987, 10.138, 8.201], [8.144, 7.35, 2.237], [1.425, 9.111, 0.827], [2.638, 5.295, 0.03], [5.832, 6.786, 7.267], [7.764, 8.664, 7.797], [7.414, 10.015, 1.733], [4.472, 0.915, 5.32], [5.07, 2.98, 0.247], [8.222, 6.245, 9.07], [0.076, 7.967, 8.053], [0.22, 3.449, 2.478], [0.004, 0.884, 10.054], [9.005, 2.162, 3.948], [8.979, 9.662, 4.011], [8.478, 4.62, 0.966], [6.585, 8.235, 10.39], [10.028, 0.281, 2.04], [3.45, 3.816, 5.266], [2.506, 1.385, 0.95], [3.882, 7.472, 1.43], [4.585, 0.474, 2.715], [3.032, 3.992, 2.198], [0.874, 9.587, 5.819], [1.179, 5.98, 2.556], [6.268, 4.141, 8.372], [8.428, 4.417, 6.545], [0.525, 4.129, 10.508], [3.388, 8.465, 6.435], [5.215, 3.157, 3.406], [9.282, 8.731, 10.398], [2.096, 8.91, 3.547], [5.879, 5.885, 1.95], [0.25, 4.385, 5.061], [6.462, 3.245, 5.519], [2.067, 10.341, 8.158], [7.308, 7.341, 5.029], [4.69, 9.79, 0.43], [9.647, 0.066, 7.775], [5.112, 6.154, 9.823], [7.666, 0.815, 9.827], [7.726, 2.208, 1.951], [3.502, 8.057, 9.276], [0.021, 2.214, 6.242], [5.544, 8.761, 3.232], [0.282, 4.833, 8.006], [9.689, 6.786, 4.382], [7.89, 4.477, 3.402], [1.679, 6.732, 5.414], [4.181, 6.096, 3.975], [2.444, 2.876, 8.695], [6.895, 0.894, 3.972], [4.559, 2.196, 7.224], [8.981, 2.938, 8.438], [2.67, 5.6, 8.024], [6.157, 9.688, 5.851]], "Zn": [[8.229, 5.558, 5.102], [1.011, 1.675, 2.072], [9.283, 4.588, 9.676], [6.784, 2.158, 0.258], [6.722, 9.856, 9.071], [1.858, 1.311, 9.63], [0.519, 10.141, 3.856], [1.944, 7.655, 2.0], [4.608, 4.83, 0.833], [4.516, 3.047, 8.891], [2.99, 10.082, 1.449], [0.968, 6.459, 7.216], [4.097, 2.199, 1.871]]}}, "structure_relaxed_by_dft": {"cubic_cell_side_angstrom": 10.513, "positions_angstrom": {"Al": [[2.142, 8.462, 5.2], [0.131, 2.708, 4.459], [1.643, 4.356, 9.123], [8.966, 3.446, 2.27], [6.973, 2.758, 3.828], [8.969, 7.835, 8.77], [0.522, 9.616, 7.497], [7.272, 3.205, 7.219], [8.516, 7.966, 3.911], [4.765, 8.082, 0.004], [3.899, 4.376, 3.658], [1.443, 4.568, 1.45], [0.622, 5.885, 4.244], [5.444, 10.354, 4.305], [10.447, 9.948, 0.51], [9.99, 3.73, 6.903], [7.875, 8.52, 0.932], [4.912, 7.121, 2.814], [3.497, 9.252, 7.972], [4.794, 2.707, 5.458], [8.351, 0.587, 2.848], [7.577, 5.644, 2.045], [6.482, 5.864, 8.64], [6.667, 8.104, 6.484], [3.398, 6.309, 9.359], [5.628, 9.945, 1.836], [5.515, 0.655, 6.886], [9.16, 1.237, 8.939]], "Ca": [[3.922, 6.063, 6.183], [8.586, 0.493, 5.841], [2.279, 1.679, 6.404]], "O": [[1.298, 1.451, 4.002], [7.101, 1.404, 7.219], [4.983, 10.137, 8.21], [8.147, 7.345, 2.225], [1.403, 9.093, 0.828], [2.603, 5.289, 0.014], [5.828, 6.764, 7.263], [7.751, 8.643, 7.784], [7.382, 10.005, 1.733], [4.462, 0.915, 5.325], [5.069, 2.988, 0.261], [8.207, 6.243, 9.073], [0.079, 7.954, 8.033], [0.217, 3.455, 2.491], [0.027, 0.881, 10.024], [8.998, 2.167, 3.941], [8.972, 9.651, 3.998], [8.459, 4.598, 0.959], [6.53, 8.256, 10.395], [9.997, 0.29, 2.019], [3.433, 3.804, 5.265], [2.499, 1.354, 0.975], [3.864, 7.421, 1.422], [4.583, 0.493, 2.742], [3.029, 3.989, 2.184], [0.886, 9.557, 5.784], [1.166, 5.962, 2.547], [6.288, 4.121, 8.392], [8.43, 4.423, 6.54], [0.517, 4.082, 10.501], [3.409, 8.462, 6.405], [5.202, 3.151, 3.441], [9.249, 8.73, 10.373], [2.142, 8.932, 3.496], [5.88, 5.878, 1.966], [0.266, 4.379, 5.071], [6.478, 3.233, 5.529], [2.07, 10.324, 8.12], [7.282, 7.335, 5.013], [4.592, 9.787, 0.473], [9.638, 0.057, 7.75], [5.101, 6.132, 9.814], [7.687, 0.831, 9.829], [7.706, 2.205, 1.961], [3.495, 8.034, 9.238], [0.035, 2.205, 6.225], [5.51, 8.753, 3.223], [0.285, 4.828, 8.004], [9.672, 6.774, 4.38], [7.881, 4.473, 3.399], [1.687, 6.741, 5.385], [4.167, 6.083, 3.973], [2.452, 2.854, 8.695], [6.892, 0.891, 3.985], [4.569, 2.212, 7.212], [8.978, 2.93, 8.403], [2.673, 5.572, 7.996], [6.142, 9.676, 5.855]], "Zn": [[8.179, 5.557, 5.107], [0.972, 1.684, 2.028], [9.27, 4.573, 9.652], [6.805, 2.204, 0.241], [6.74, 9.866, 9.054], [1.911, 1.262, 9.627], [0.505, 10.136, 3.842], [1.916, 7.617, 1.948], [4.611, 4.838, 0.84], [4.518, 3.039, 8.889], [2.938, 10.057, 1.648], [0.975, 6.447, 7.194], [4.086, 2.192, 1.864]]}}, "run_times": ["melt and quench on the learned potential PET-MAD-S 1.6 (with VASP's single points, to correct its pressure), 6 runs (100 to 102 atoms): 4,156 to 5,986 s each on 4 vCPUs (AMD EPYC, Intel Xeon).", "r²SCAN+rVV10 relaxation in VASP, 6 runs (100 to 102 atoms): 501 to 1,098 s each on 16 vCPUs (AMD EPYC, Intel Xeon).", "r²SCAN response to a field in VASP, 4 runs (100 to 102 atoms): 1,150 to 2,281 s each on 16 vCPUs (AMD EPYC).", "r²SCAN+rVV10 force constants in VASP, 4 runs (100 to 102 atoms): 1,065 to 1,256 s each on 16 vCPUs (AMD EPYC, Intel Xeon).", "r²SCAN+rVV10 elastic constants in VASP, 6 runs (100 to 102 atoms): 1,490 to 3,148 s each on 16 vCPUs (AMD EPYC, Intel Xeon).", "HSE06 levels in VASP, 4 runs (100 to 102 atoms): 110 to 272 s each on 16 vCPUs (AMD EPYC, Intel Xeon).", "r²SCAN optical spectrum in VASP, 4 runs (100 to 102 atoms): 599 to 802 s each on 16 vCPUs (AMD EPYC)."]}